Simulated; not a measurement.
{"formula": "AgZrSi2O7", "space_group": "C2", "property": "surface energy and band edges", "of": {"face": "(1 1 1)", "terminations": ["half a plane of O, with O at 0.59 Å and ZrO at 1.28 Å beneath it as cut", "half a plane of O, with O at 0.56 Å and Ag at 0.67 Å beneath it as cut"]}, "method": {"name": "r²SCAN on a slab", "program": "dft"}, "notes": ["The cut leaves half of one plane on each side, and a face that ends in a whole plane can have very different values.", "The cut breaks 3.5 Ag–O (2.21 to 2.22 Å), 3.5 Si–O (1.63 Å) and 3.5 Zr–O (2.01 to 2.13 Å) bonds per nm², for the two new faces together.", "The slab's two sides differ, so its energy and stress are their means, and any pair of numbers is in the order of the terminations.", "The slab is bare and stoichiometric. A learned potential (PET-OMat) chose its cut and starting positions, from which r²SCAN relaxed it, with its middle held.", "The remaining notes are on the crystal's structure and ground state.", "r²SCAN can choose the wrong magnetic order, or give one to a crystal that really has none."], "caution": "The crystal's structure or ground state is in some doubt; see the notes after the results.", "structure": {"cell": {"a": 6.837, "b": 8.579, "c": 4.77, "beta": 103.77}, "sites": [["Ag", "2a", 0, 0, 0], ["Zr", "2a", 0, 0.6168, 0], ["Si", "4c", 0.2041, 0.2903, 0.4141], ["O", "2b", 0, 0.2321, 0.5], ["O", "4c", 0.1214, 0.8015, 0.2866], ["O", "4c", 0.1718, 0.4559, 0.251], ["O", "4c", 0.2463, 0.6535, 0.7999]], "relaxed_in": "r²SCAN", "starting_structure": "a calculated one from the Open Quantum Materials Database", "slab": {"atoms": 88, "thickness_A": 12.8, "surface_cell": {"a": 9.22, "b": 9.82, "gamma": 70.3}}}, "values": {"mean_surface_energy_J_per_m2": null, "ionisation_energy_eV": null, "electron_affinity_eV": null}, "ground_state": {"method": "r²SCAN", "program": "dft", "energy_above_hull_meV_per_atom": 72, "magnetic_order": "antiferromagnetic"}, "notes_on_the_results": {"notes": ["The slab, or the cell that it's set against, may not have kept the crystal's state of spins and orbitals, since the slab has under a quarter of that cell's gap. More than 3.5 Å below the face, neighbouring atoms move 0.7 Å against each other as the slab relaxes, so it may no longer be a piece of this crystal. So its figures are unreliable, and none is given as a value.", "The remaining notes are on the crystal's structure and ground state.", "Without a U, the gap in r²SCAN of a compound with moments on an open d shell can be several times too narrow."], "on_the_method": {"known_error": "None applies, since it gives no value."}}, "run_times": {"this_property": ["The learned potential PET-OMat, first guess at the structure, which DFT may not use (22 atoms): 11 s on 4 vCPUs (Intel Xeon).", "The learned potential PET-OMat, screening and relaxations of candidate slabs, 6 runs: from 99 s (at most 96 atoms, 1 face) to 14 min (at most 96 atoms, 10 faces) on 16 vCPUs, summing to 35 min.", "r²SCAN single point, 29 runs (spin-polarised): from 12 s (22 atoms, 120 k-points) to 32 min (132 atoms, 42 k-points, cell with vacuum) on 16 vCPUs, summing to 4.1 h.", "r²SCAN single point, 2 runs (132 atoms, 42 k-points, spin-polarised, cell with vacuum): 14 to 17 min each on 32 vCPUs (Intel Xeon).", "r²SCAN relaxation in a fixed cell, 18 runs (spin-polarised, cell with vacuum): from 2.2 min (88 atoms, 9 k-points, 6 steps) to 55 min (132 atoms, 20 k-points, 8 steps) on 16 vCPUs, summing to 3.2 h.", "r²SCAN single point with band energies, 2 runs (132 atoms, 42 k-points, bands at 17 k-points, spin-polarised, cell with vacuum): 18 to 19 min each on 32 vCPUs (Intel Xeon).", "r²SCAN single point with band energies, 2 runs (spin-polarised): 19 s (22 atoms, 72 k-points, bands at 1 k-point) and 17 min (132 atoms, 36 k-points, bands at 14 k-points, cell with vacuum) on 16 vCPUs.", "r²SCAN single point with band energies (22 atoms, 24 k-points, bands at 1 k-point, spin-polarised): 25 s on 4 vCPUs (Intel Xeon).", "HSE06 single point with band energies (22 atoms, 24 k-points, bands at 6 k-points, spin-polarised): 33 s on 16 vCPUs (AMD EPYC).", "Together these used 167 vCPU-hours.", "These runs were for 7 cuts of its faces together."]}}